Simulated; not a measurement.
{"formula": "TiOF2", "space_group": "P4/mmm", "property": "spin–orbit splittings at the band edges", "method": {"name": "r²SCAN with spin–orbit coupling", "program": "dft", "known_error": "In our tests on 11 semiconductors with no atom heavier than tellurium, r²SCAN's split-off energies were typically 5% under the measured ones (in Carrier and Wei, arXiv:cond-mat/0403409), while its gaps are usually too narrow, and its spin splittings have had only one test against measurement (Sakano et al., arXiv:1205.3005)."}, "notes": ["The bands, and so the gap, were made self-consistent with spin–orbit coupling, with no atom moved.", "The crystal has an inversion, which with time reversal keeps every level twofold, so no band's spins are split.", "The remaining notes are on the crystal's structure and ground state.", "The gap of a halide in r²SCAN is typically 25 to 35% too narrow, by our tests."], "structure": {"cell": {"a": 3.904, "c": 3.664}, "sites": [["Ti", "1a", 0, 0, 0], ["O", "1b", 0, 0, 0.5], ["F", "2f", 0, 0.5, 0]], "relaxed_in": "r²SCAN", "starting_structure": "a calculated one from the Materials Project"}, "values": {"r²SCAN_gap_without_the_coupling_eV": 2.58, "r²SCAN_gap_with_the_coupling_eV": 2.57, "valence_top_at": "Γ", "conduction_bottom_at": "Γ", "valence_spin_splitting_meV": 0, "valence_spin_splitting_coefficient_α_eV_Å": 0, "conduction_spin_splitting_meV": 0, "conduction_spin_splitting_coefficient_α_eV_Å": 0}, "measured": ["Measured on TiOF2 (cubic, Pm-3m): band gap 2.97 eV (powder, UV-Vis diffuse reflectance)."], "ground_state": {"method": "r²SCAN", "program": "dft", "energy_above_hull_meV_per_atom": 109, "magnetic_order": "none"}, "notes_on_the_results": {"notes": ["Without the coupling, the conduction edge at Γ has three levels within 220 meV. With it, the second pair of levels there lies 210 meV higher than the first, and the third 233 meV higher. The closest fit to one threefold level has a split-off energy of 32 meV. That doesn't count as a value, since unrelated levels can fit so small an energy by chance.", "Without the coupling, the valence edge isn't a threefold level that lies clear of the other bands, so it gets no split-off energy.", "The remaining notes are on the crystal's structure and ground state.", "The crystal lies 109 meV per atom above another structure of this formula, one from our own calculations in space group P3_121."]}, "run_times": {"this_property": ["r²SCAN+SOC single point with band energies (4 atoms, 144 k-points, with a search for the band edges over many further k-points): 10 s on 4 vCPUs (Intel Xeon)."]}}